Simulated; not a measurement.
{"formula": "La3AuC", "space_group": "C2/m", "property": "electric field gradients and quadrupole couplings", "method": {"name": "r²SCAN", "program": "dft", "known_error": "In our tests on 74 crystals, none a known magnet or with a U, 83 quadrupole couplings lay typically 10% from the measured ones, but small ones can be far off, and in four salts with nearly degenerate d orbitals Fe's Mössbauer splittings were mostly 1.6 to 3 times too large."}, "notes": ["The gradients are for atoms at rest. Vzz is the tensor's principal value of largest size. A coupling is the size of eQVzz/h, for the isotope's tabulated quadrupole moment Q (Stone, IAEA, INDC(NDS)-0833, 2021). A site's number counts its element's sites in the structure's order. The gradients are calculated with harder PAW data than usual, which can change the gradients at elements other than Au by about a tenth.", "Spin–orbit coupling is left out, which can move the gradients at and beside Au. In our tests it moved some heavy elements' by next to nothing, and Bi's in Bi₂Se₃ by over half.", "At La1, La2, La3 and C, a coarser mesh of k-points may change the gradient by up to a quarter, or by 0.04 × 10²¹ V/m² where it is small.", "The gradients are those of the magnetic state, whose order, uneven filling of the orbitals or slight distortion can give a site a gradient or an asymmetry that the structure's symmetry forbids. Where it makes a site's atoms differ, the largest is given. An NQR line leaves out the hyperfine field of that order, which would split it.", "The remaining notes are on the crystal's structure and ground state.", "r²SCAN can give a metal moments that are too large, or that the real one lacks, and can choose the wrong order."], "caution": "Some of these results are doubtful; see the notes after them.", "values": {"sites": {"La1": {"Vzz_1e21_V_per_m2": 18.9, "asymmetry": 0.09, "isotope": "139La", "quadrupole_coupling_size_MHz": 94.2, "highest_NQR_line_MHz": 20.2}, "La2": {"Vzz_1e21_V_per_m2": -13.8, "asymmetry": 0.36, "isotope": "139La", "quadrupole_coupling_size_MHz": 68.8, "highest_NQR_line_MHz": 14.5}, "La3": {"Vzz_1e21_V_per_m2": -6.49, "asymmetry": 0.19, "isotope": "139La", "quadrupole_coupling_size_MHz": 32.3, "highest_NQR_line_MHz": 6.9}, "C": {"Vzz_1e21_V_per_m2": 0.08, "asymmetry": 0.83}}}, "structure": {"cell": {"a": 13.789, "b": 3.876, "c": 10.598, "beta": 106.08}, "sites": [["La", "4i", 0.1271, 0, 0.1991], ["La", "4i", 0.1587, 0, 0.5993], ["La", "4i", 0.3563, 0, 0.1031], ["Au", "4i", 0.4624, 0, 0.6211], ["C", "4i", 0.2539, 0, 0.8483]], "relaxed_in": "r²SCAN", "starting_structure": "a calculated one from the Alexandria database"}, "ground_state": {"method": "r²SCAN", "program": "dft", "energy_above_hull_meV_per_atom": 47, "magnetic_order": "ferromagnetic", "kind_of_order_is_decided_in_this_method": false}, "notes_on_the_results": {"notes": ["By Löwdin's projections, Au's d orbitals hold 9.61 electrons, and dxy + dx²−y² − (dxz + dyz)/2 − dz² is +0.01, with z along the axis of Vzz. These counts move charge from anions to cations, so they compare only between sites with like neighbours, and to about 0.03 electron. A positive imbalance makes Vzz more positive, but uneven p orbitals, which aren't counted, often outweigh it.", "Where the asymmetry is near 1, Vzz's sign and axis say little.", "The remaining notes are on the crystal's structure and ground state.", "The magnetic order is undecided, since a rougher run with opposed spins, which are slight within the atomic spheres, ended near or below parallel spins and wasn't followed up."]}, "run_times": {"this_property": ["r²SCAN single point with electric field gradients, 2 runs (10 atoms, spin-polarised, 800 eV cutoff): 12 min (750 k-points) and 16 min (1,728 k-points) on 16 vCPUs (Intel Xeon).", "r²SCAN single point (10 atoms, 400 k-points, spin-polarised): 2.8 min on 16 vCPUs (Intel Xeon).", "Together these used 8.3 vCPU-hours."]}}